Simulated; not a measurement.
{"formula": "Mg2AuGa", "space_group": "P2_1/m", "property": "orbital make-up of the electronic states", "method": {"name": "r²SCAN, with Löwdin's projections of the states", "program": "our DFT code", "known_error": "In our tests on 61 crystals, our DFT code and VASP agreed within 0.05 eV on a centre and 1 point on a share nine times in ten, but another choice of orbitals often changes a share by 10 to 60% of itself, and typically moves a centre by 0.1 eV, or by 0.3 for an early metal's d and 0.7 for a metal's p."}, "notes": ["Our DFT code projects the states on free atoms' orbitals, made orthogonal by Löwdin's method, and our own script averages over energy, so counts and shares are approximate.", "A shell's centre is the mean energy of the middle 80% of its filled states, over all its element's atoms, and its marks are the means around their 10% and 90% points. Its count includes its share of the bonds, so a formally empty shell has one too.", "Energies are from the Fermi level, and states are counted down to −12 eV, or −17 for Ga 4s and Ga 4p. A shell may have gaps between its marks, so its centre is a mean and needn't be a level. Weight in a distant band can pull a mark far out, and the centre too.", "Densities of states are of both spins, and are converged to about 5%, except beside narrow peaks and in dips. Those at the Fermi level are averaged over about 0.1 eV, so beside a steep edge they take in its tail.", "These states are calculated without spin–orbit coupling, which would split Au 5d."], "caution": "Some of these results are doubtful; see the notes after them.", "values": {"filled_shells": {"Au 5d": {"electrons_per_atom": 9.7, "centre_eV": -5.34, "lower_mark_eV": -6.1, "upper_mark_eV": -4.2}, "Ga 4s": {"electrons_per_atom": 1.6, "centre_eV": -6.44, "lower_mark_eV": -9.0, "upper_mark_eV": -2.1}, "Ga 4p": {"electrons_per_atom": 3.3, "centre_eV": -2.9, "lower_mark_eV": -6.4, "upper_mark_eV": -0.5}}, "states_at_the_fermi_level_per_eV_per_atom": 0.34, "mean_states_per_eV_per_atom_in_ranges_from_the_fermi_level": {"−1.5 to 0 eV": 0.33, "−0.3 to 0 eV": 0.34, "0 to 0.3 eV": 0.31, "0 to 1.5 eV": 0.26}, "shares_at_the_fermi_level_percent": {"Ga 4p": 49, "Au 5d": 5, "Ga 4s": 4, "the rest": 42}, "states_at_the_fermi_level_per_eV_per_atom_of_its_element": {"Au 5d": 0.065, "Ga 4s": 0.051, "Ga 4p": 0.66}}, "structure": {"cell": {"a": 5.455, "b": 4.368, "c": 6.528, "beta": 107.41}, "sites": [["Mg", "2e", 0.1543, 0.25, 0.4217], ["Mg", "2e", 0.2129, 0.25, 0.9214], ["Au", "2e", 0.6275, 0.25, 0.3071], ["Ga", "2e", 0.6641, 0.25, 0.7661]], "relaxed_in": "r²SCAN", "starting_structure": "a calculated one from the Alexandria database"}, "ground_state": {"method": "r²SCAN", "program": "our DFT code", "energy_above_hull_meV_per_atom": 6, "magnetic_order": "none"}, "notes_on_the_results": {"notes": ["Within 1.5 eV of the Fermi level the density of states, per eV and atom and averaged over about 0.1 eV, is highest (0.38) at −0.45 eV. Within 1.5 eV of the Fermi level it is lowest (0.20) at +0.95 eV.", "The rest of the states lies in shells that aren't named, such as most elements' outer s, or in no orbital, as between the atoms. At the Fermi level it is so large that the named shells are a poor description. Most metals' empty p shells aren't projected on, so their neighbours' counts and shares take in part of that weight."]}, "run_times": {"this_property": ["Our DFT code, r²SCAN single point with density of states (8 atoms, 336 k-points, 2,145-point k-mesh for the density of states): 21 s on 16 vCPUs (AMD EPYC)."]}}